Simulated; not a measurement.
{"step": "CCCHCCF* → CCCHCC* + F*", "face": "θ-CuAl₂(001)", "about": "Part of a network of reactions for the thermal atomic layer deposition of CuAl2 on itself. The slab was cut from the crystal at rev-vdW-DF2's lattice (a = 6.044, c = 4.870 Å), and is 7.1 Å thick, with its lowest 55% of atoms held and Al outermost. In rev-vdW-DF2 it had the lowest surface energy of 29 endings of 9 low-index faces that aren't polar, each in its smallest cell, at chemical potentials midway between those of the film's equilibria with its two neighbouring solids. In rev-vdW-DF2's tests of this slab with Cl, CO and an adatom, a finer k-mesh than the energies' moved an energy of adsorption by up to 0.07 eV (5.8%), a wider cell (where the site was the same) by 0.02 eV (1.8%), and more held layers by 0.10 eV (8.0%), where the percentages are of those energies' mean size. The film is taken to be this form of the crystal, though it may grow in another, or be amorphous.", "method": "Plane-wave PAW DFT in our DFT code. rev-vdW-DF2 made the structures and vibrations, from starts that learned potentials proposed, and r²SCAN+rVV10, optB88-vdW and RPBE are single points on those structures. optB88-vdW is close kin to rev-vdW-DF2, so their agreement shows little, and RPBE has no dispersion, so it binds large fragments too weakly. A star marks what is adsorbed. Each fragment is alone in its cell on a clean face, where a film that grows is crowded and rough. Energies are electronic, with no zero-point energy unless they say so. The slab is Al64Cu24, with its lowest 48 atoms held, in a cell of 1.46 nm² by 25 Å, with a dipole correction. Its k-mesh is 3×3 for structures and 3×3 for energies, which are extrapolated from a Gaussian smearing of 0.2 eV. Each energy had a search for lower electronic states. rev-vdW-DF2's also tested for a magnet, and the other methods have spin only where it found one. Wavenumbers are with the slab held still, so by the reduced mass the stretch of a bond to one of its atoms is too low, by up to about half where that atom is much the lighter. Reactants and products are each at their lowest found, and apart, from runs that aren't among those timed here. Atoms count as bonded within 1.22 times the sum of their covalent radii plus 0.1 Å, and hollows of different stacking aren't told apart.", "search": "The learned potential PET-MAD began 18 scans and 40 guesses with the bonds half made, and refined the lowest, which it also tried at 24 other places. Another learned potential climbed from 32 copies of the lowest tops. DFT tried 3 of the lowest paths, and a lower one may exist. Moves between sites and conformers are taken to be faster than the step. One calculator jumped between all these structures, which is the likely cause of any warning on its trajectory's energy.", "known_errors": ["Against 15 barriers of small molecules on Ru, Rh, Ir and NiAl, derived from measurements (three are those of functionals that match molecular beams, one of them RPBE), the mean absolute error was 0.41 eV (46% of the mean size) in rev-vdW-DF2, 0.50 (55%) in r²SCAN+rVV10, 0.35 (39%) in optB88-vdW and 0.16 (18%) in RPBE. On average rev-vdW-DF2 put the 7 from the gas 0.56 eV (77%) too low, the 5 splittings on the surface 0.29 eV (31%) too low and the 3 recombinations 0.28 eV (22%) too high. In rev-vdW-DF2, 29 differences between them of over 0.2 eV (0.87 on average) were 58% off, and 86% had the right sign. So rev-vdW-DF2 missed our pass mark (0.2 eV and 25%, with differences under 50% off and 85% right in sign). RPBE met it. Trends between faces are barely tested. No measured case had a halogen, a precursor or a large ligand, or was on Mo or a silicide.", "A random 162 steps were searched again on PET-MAD alone, about three times as hard and from another seed. In rev-vdW-DF2 its top was over 0.1 eV lower (about 14% of a typical barrier) in 24, and that much higher in 11. Only 10 of the lower ones were converged saddles that lead to the products, and those were at most 0.5 eV lower.", "As a test of the program alone, VASP made r²SCAN+rVV10 single points on the same structures for 1099 steps of smaller fragments without spin. Its barriers differed from our DFT code's by a mean 0.004 eV (0.6% of their mean size), and by at most 0.03."], "outcome": "The top is a saddle that was converged on DFT's forces, with a negative curvature along its mode. DFT relaxations from its two sides gave the structures before and after it. Those could stop at 0.05 eV/Å, so either may be a shelf and no true minimum.", "top_above_the_reactants_eV": {"rev-vdW-DF2": 0.4, "r²SCAN+rVV10": 0.5, "optB88-vdW": 0.41, "RPBE": 0.46, "range": "0.10 eV, 23% of their mean size (0.10 eV without RPBE)"}, "reaction_energy_eV": {"rev-vdW-DF2": -1.38, "r²SCAN+rVV10": -1.46, "optB88-vdW": -1.45, "RPBE": -1.42, "range": "0.08 eV, 6% of their mean size (0.08 eV without RPBE)", "signs": "agree"}, "rates": {"about": "By transition-state theory, at kT/h over the highest in free energy of the top and the two sides, with no tunnelling, diffusion or count of equivalent paths. Where two fragments meet, a constant is per site, and is to be multiplied by both coverages. The adsorbate's atoms vibrate harmonically on a rigid slab, with imaginary modes and those under 50 cm⁻¹ raised to that, which understates the entropy of what is loosely bound.", "°C": [200, 300, 400], "forward": {"rev-vdW-DF2_zero_point_change_to_the_top_eV": -0.05, "rev-vdW-DF2_prefactor_over_the_top_at_300_°C_per_s": "5.2e+12", "log10_rate_constant_per_s": {"rev-vdW-DF2": [9.0, 9.6, 10.1], "r²SCAN+rVV10": [7.9, 8.8, 9.4], "optB88-vdW": [8.8, 9.6, 10.1], "RPBE": [8.3, 9.1, 9.7], "range": [1.1, 0.8, 0.7], "range_without_RPBE": [1.1, 0.8, 0.7]}}, "backward": {"rev-vdW-DF2_zero_point_change_to_the_top_eV": 0.0, "rev-vdW-DF2_prefactor_over_the_top_at_300_°C_per_s": "6.9e+11", "log10_rate_constant_per_s": {"rev-vdW-DF2": [-7.1, -3.8, -1.5], "r²SCAN+rVV10": [-9.0, -5.4, -2.8], "optB88-vdW": [-8.0, -4.6, -2.1], "RPBE": [-8.1, -4.7, -2.2], "range": [1.9, 1.6, 1.3], "range_without_RPBE": [1.9, 1.6, 1.3]}}}, "in_rev-vdW-DF2": {"apart": {"CCCHCCF*": "C to 2 Al (×2); C to 1 Al", "CCCHCC*": "C to 3 Al; C to 1 Al; C to 2 Al", "F*": "F to 1 Al"}, "along_the_path": {"before": {"eV_against_the_top_on_the_structures_mesh": -0.22, "parting_C6–F7_Å": 1.41, "bonded": "C to 3 Al; C to 1 Al (×2); C to 2 Al"}, "top": {"eV_against_the_top_on_the_structures_mesh": 0.0, "parting_C6–F7_Å": 1.57, "bonded": "C to 3 Al; C to 1 Al (×2); C to 2 Al; F to 1 Al"}, "after": {"eV_against_the_top_on_the_structures_mesh": -1.76, "parting_C6–F7_Å": 2.94, "bonded": "C to 3 Al; C to 2 Al; F to 1 Al"}}, "at_the_top": {"bonds_to_the_slab_Å": {"C1–Al(s)": [2.04, 2.17, 2.27], "C2–Al(s)": [2.43], "C5–Al(s)": [2.1], "C6–Al(s)": [2.02, 2.06], "F7–Al(s)": [2.38]}, "own_bonds_Å": {"C1–C2": 1.29, "C2–C3": 1.39, "C3–H4": 1.09, "C3–C5": 1.4, "C5–C6": 1.37, "C6–F7": 1.57}, "bader_charge_e": -3.41, "bader_charges_e": {"C1": -1.2, "C2": -0.36, "C3": 0.07, "H4": 0.07, "C5": -0.57, "C6": -0.76, "F7": -0.66}, "work_function_eV": {"clean": 4.06, "with_it": 4.1}, "largest_move_of_a_slab_atom_Å": 0.44, "wavenumbers_cm-1": "171i 99 157 176 254 284 304 324 352 455 493 537 558 715 745 965 1060 1264 1448 1757 3064", "structure_Å": "C1 0.00 0.00 1.41; C2 -0.51 -0.74 2.33; C3 -1.29 -1.76 2.85; H4 -1.58 -1.84 3.90; C5 -1.67 -2.60 1.79; C6 -2.42 -3.64 1.30; F7 -3.44 -4.51 2.11; Al(s) -1.34 1.27 0.26; Al(s) -0.68 -1.76 0.14; Al(s) 1.46 0.44 0.06; Al(s) -1.38 -4.81 0.03; Al(s) -3.48 -2.65 -0.15; Al(s) -4.51 -5.56 0.26"}}, "run_times": ["a search for a fragment's poses with the learned potential PET-MAD (95 atoms): 972 s on 16 vCPUs (AMD EPYC).", "a search for a step's saddles with the learned potential PET-MAD (95 atoms): 700 s on 16 vCPUs (AMD EPYC).", "rev-vdW-DF2 search for a saddle and its ends in our DFT code, with the learned potential PET-MAD choosing the steps, 2 runs (95 atoms): 740 to 1,171 s each on 16 vCPUs (AMD EPYC).", "rev-vdW-DF2 relaxation of a slab in our DFT code (88 atoms): 45 s on 16 vCPUs (AMD EPYC).", "rev-vdW-DF2 single point on a slab in our DFT code, with a search for lower electronic states, 3 runs (88 to 95 atoms): 29 to 297 s each on 16 vCPUs (AMD EPYC).", "r²SCAN+rVV10 single point on a slab in our DFT code, with a search for lower electronic states, 2 runs (88 to 95 atoms): 112 to 201 s each on 16 vCPUs (AMD EPYC).", "optB88-vdW single point on a slab in our DFT code, with a search for lower electronic states, 2 runs (88 to 95 atoms): 32 to 85 s each on 16 vCPUs (AMD EPYC).", "RPBE single point on a slab in our DFT code, with a search for lower electronic states, 2 runs (88 to 95 atoms): 34 to 59 s each on 16 vCPUs (AMD EPYC).", "searches for saddles and their ends with a learned potential, and not DFT (95 atoms): 7 s on one shared H100.", "rev-vdW-DF2 force constants of an adsorbate by finite differences in our DFT code, 2 runs (95 atoms): 611 to 924 s each on 16 vCPUs (AMD EPYC)."]}